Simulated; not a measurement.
{"formula": "C5H13NO7", "space_group": "P2_1", "property": "electric field gradients and quadrupole couplings", "method": {"name": "r²SCAN+rVV10", "program": "dft", "known_error": "In our tests on 74 crystals, 83 quadrupole couplings of various elements lay typically 10% from the measured ones, and within 25% four times in five, though small ones can be far off."}, "notes": ["The gradients are for atoms at rest. Vzz is the tensor's principal value of largest size. A coupling is the size of eQVzz/h, for the isotope's tabulated quadrupole moment Q (Stone, IAEA, INDC(NDS)-0833, 2021). A site's number counts its element's sites in the structure's order.", "Our tests had no ²H, and no ¹⁴N in a molecule. Where water or a CH₃, NH₃ or NH₄ group turns, a measured coupling is an average, and can be far smaller.", "The remaining notes are on the crystal's structure and ground state.", "In a crystal of molecules, the gap in r²SCAN+rVV10 was typically 35 to 45% narrower than by G₀W₀ in our tests."], "caution": "Some of these results are doubtful; see the notes after them.", "structure": {"cell": {"a": 5.113, "b": 10.991, "c": 7.443, "beta": 95.94}, "sites": [["C", "2a", -0.0055, 0, 0.1752], ["C", "2a", 0.0403, 0.6126, 0.3452], ["C", "2a", 0.076, 0.4988, 0.6312], ["C", "2a", 0.0733, 0.1012, 0.4742], ["C", "2a", 0.3837, 0.2463, 0.9809], ["H", "2a", 0.0151, 0.411, 0.5708], ["H", "2a", 0.0843, 0.5248, 0.1251], ["H", "2a", 0.2123, 0.2542, 0.3968], ["H", "2a", 0.2315, 0.7173, 0.9169], ["H", "2a", 0.2803, 0.075, 0.5016], ["H", "2a", 0.2294, 0.3097, 1.0076], ["H", "2a", 0.2939, 0.8622, 0.9811], ["H", "2a", 0.3378, 0.1551, 0.0245], ["H", "2a", 0.3534, 0.7823, 0.4793], ["H", "2a", 0.389, 0.8074, 0.7853], ["H", "2a", 0.4512, 0.5064, 0.737], ["H", "2a", 0.4088, 0.246, 0.8375], ["H", "2a", 0.4672, 0.3986, 0.5018], ["O", "2a", 0.006, 0.5136, 0.2476], ["O", "2a", 0.0454, 0.2093, 0.3734], ["O", "2a", 0.1521, 0.704, 0.2985], ["O", "2a", 0.1852, 0.5322, 0.9454], ["O", "2a", 0.2222, 0.969, 0.1477], ["O", "2a", 0.3486, 0.5179, 0.6198], ["O", "2a", 0.4901, 0.823, 0.56], ["N", "2a", 0.3656, 0.7867, 0.9185]], "relaxed_in": "r²SCAN+rVV10", "starting_structure": "a measured one from the Crystallography Open Database"}, "values": {"sites": {"C1": {"Vzz_1e21_V_per_m2": 4.01, "asymmetry": 0.33}, "C2": {"Vzz_1e21_V_per_m2": 4.07, "asymmetry": 0.73}, "C3": {"Vzz_1e21_V_per_m2": 3.58, "asymmetry": 0.36}, "C4": {"Vzz_1e21_V_per_m2": 2.84, "asymmetry": 0.5}, "C5": {"Vzz_1e21_V_per_m2": 3.92, "asymmetry": 0.11}, "H1": {"Vzz_1e21_V_per_m2": 2.55, "asymmetry": 0.08, "isotope": "2H", "quadrupole_coupling_size_MHz": 0.176, "highest_NQR_line_MHz": 0.136}, "H2": {"Vzz_1e21_V_per_m2": 1.62, "asymmetry": 0.17, "isotope": "2H", "quadrupole_coupling_size_MHz": 0.112, "highest_NQR_line_MHz": 0.089}, "H3": {"Vzz_1e21_V_per_m2": 3.11, "asymmetry": 0.18, "isotope": "2H", "quadrupole_coupling_size_MHz": 0.215, "highest_NQR_line_MHz": 0.171}, "H4": {"Vzz_1e21_V_per_m2": 3.1, "asymmetry": 0.02, "isotope": "2H", "quadrupole_coupling_size_MHz": 0.214, "highest_NQR_line_MHz": 0.162}, "H5": {"Vzz_1e21_V_per_m2": 2.56, "asymmetry": 0.06, "isotope": "2H", "quadrupole_coupling_size_MHz": 0.177, "highest_NQR_line_MHz": 0.135}, "H6": {"Vzz_1e21_V_per_m2": 2.83, "asymmetry": 0.07, "isotope": "2H", "quadrupole_coupling_size_MHz": 0.196, "highest_NQR_line_MHz": 0.15}, "H7": {"Vzz_1e21_V_per_m2": 2.53, "asymmetry": 0.05, "isotope": "2H", "quadrupole_coupling_size_MHz": 0.175, "highest_NQR_line_MHz": 0.133}, "H8": {"Vzz_1e21_V_per_m2": 2.68, "asymmetry": 0.09, "isotope": "2H", "quadrupole_coupling_size_MHz": 0.185, "highest_NQR_line_MHz": 0.143}, "H9": {"Vzz_1e21_V_per_m2": 3.43, "asymmetry": 0.12, "isotope": "2H", "quadrupole_coupling_size_MHz": 0.237, "highest_NQR_line_MHz": 0.185}, "H10": {"Vzz_1e21_V_per_m2": 2.54, "asymmetry": 0.02, "isotope": "2H", "quadrupole_coupling_size_MHz": 0.175, "highest_NQR_line_MHz": 0.132}, "H11": {"Vzz_1e21_V_per_m2": 3.53, "asymmetry": 0.12, "isotope": "2H", "quadrupole_coupling_size_MHz": 0.244, "highest_NQR_line_MHz": 0.191}, "H12": {"Vzz_1e21_V_per_m2": 2.78, "asymmetry": 0.08, "isotope": "2H", "quadrupole_coupling_size_MHz": 0.192, "highest_NQR_line_MHz": 0.148}, "H13": {"Vzz_1e21_V_per_m2": 3.22, "asymmetry": 0.12, "isotope": "2H", "quadrupole_coupling_size_MHz": 0.223, "highest_NQR_line_MHz": 0.174}, "O1": {"Vzz_1e21_V_per_m2": 11.8, "asymmetry": 0.07, "isotope": "17O", "quadrupole_coupling_size_MHz": 7.3, "highest_NQR_line_MHz": 2.19}, "O2": {"Vzz_1e21_V_per_m2": 16.2, "asymmetry": 0.96, "isotope": "17O", "quadrupole_coupling_size_MHz": 10.0, "highest_NQR_line_MHz": 2.67}, "O3": {"Vzz_1e21_V_per_m2": -14.0, "asymmetry": 0.15, "isotope": "17O", "quadrupole_coupling_size_MHz": 8.67, "highest_NQR_line_MHz": 2.59}, "O4": {"Vzz_1e21_V_per_m2": -11.0, "asymmetry": 0.68, "isotope": "17O", "quadrupole_coupling_size_MHz": 6.81, "highest_NQR_line_MHz": 1.9}, "O5": {"Vzz_1e21_V_per_m2": -13.2, "asymmetry": 0.5, "isotope": "17O", "quadrupole_coupling_size_MHz": 8.18, "highest_NQR_line_MHz": 2.35}, "O6": {"Vzz_1e21_V_per_m2": 15.7, "asymmetry": 0.96, "isotope": "17O", "quadrupole_coupling_size_MHz": 9.69, "highest_NQR_line_MHz": 2.58}, "O7": {"Vzz_1e21_V_per_m2": -12.4, "asymmetry": 0.84, "isotope": "17O", "quadrupole_coupling_size_MHz": 7.65, "highest_NQR_line_MHz": 2.08}, "N": {"Vzz_1e21_V_per_m2": 2.38, "asymmetry": 0.4, "Vzz_axis": "towards a neighbouring C", "isotope": "14N", "quadrupole_coupling_size_MHz": 1.18, "highest_NQR_line_MHz": 1.0}}}, "ground_state": {"method": "r²SCAN+rVV10", "program": "dft", "energy_above_hull_meV_per_atom": 124, "magnetic_order": "none"}, "notes_on_the_results": {"notes": ["By Löwdin's projections, N's p orbital along the axis of Vzz holds 1.27 electrons, and the two across it 1.41 each on average. These counts move charge from anions to cations, so they compare only between sites with like neighbours, and to about 0.03 electron. In our tests an imbalance of under 0.2 electron followed the gradient poorly.", "Where the asymmetry is near 1, Vzz's sign and axis say little."]}, "run_times": {"this_property": ["r²SCAN+rVV10 single point with electric field gradients (52 atoms, 108 k-points): 37 s on 16 vCPUs (Intel Xeon).", "r²SCAN+rVV10 single point (52 atoms, 108 k-points): 49 s on 16 vCPUs (Intel Xeon).", "Together these used 23 vCPU-minutes."]}}